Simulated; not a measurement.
{"formula": "GaSe2", "space_group": "P-1", "property": "Bader charges", "method": {"name": "r²SCAN+rVV10, with Bader's analysis of the density", "program": "our DFT code", "known_error": "In our tests on over 100 crystals, our DFT code's and VASP's mean charges of an element differed by 0.01 e in the median, and by about 0.3 e at most, in perchlorates, where our DFT code's match a calculation with all the electrons."}, "notes": ["Sites are numbered by element in the order of the structure's list, and are given only where an element's atoms differ by 0.05 e or more.", "A Bader charge is not an oxidation state: in a salt it's usually smaller, and in an alloy it also counts how the atoms share the space.", "Our own script averages the atoms' charges, and gives any maximum of the density on a bond between two like atoms of a non-metal or metalloid to those atoms."], "caution": "The crystal's structure or ground state is in some doubt; see the notes after the results.", "values": {"mean_charges_e": {"Ga": 1.06, "Se": -0.53}, "charges_of_unlike_sites_e": {"Se1": -0.34, "Se2": -0.72}, "mean_basin_volumes_Å3": {"Ga": 14.6, "Se": 32.7}}, "structure": {"cell": {"a": 3.828, "b": 6.306, "c": 7.015, "alpha": 109.19, "beta": 90.65, "gamma": 91.36}, "sites": [["Ga", "2i", 0.2298, 0.3238, 0.3395], ["Se", "2i", 0.1189, 0.1734, -0.0078], ["Se", "2i", 0.2711, 0.7396, 0.4638]], "relaxed_in": "r²SCAN+rVV10", "starting_structure": "a calculated one from the Alexandria database"}, "ground_state": {"method": "r²SCAN+rVV10", "program": "our DFT code", "energy_above_hull_meV_per_atom": 105, "magnetic_order": "none"}, "notes_on_the_results": {"notes": ["The remaining notes are on the crystal's structure and ground state.", "At its size, the gap in r²SCAN+rVV10 is typically 20 to 40% too narrow, by our tests, and can be under half the real one."]}, "run_times": {"this_property": ["Our DFT code, r²SCAN+rVV10 single point with Bader charges (6 atoms, 240 k-points): 9 s on 16 vCPUs (AMD EPYC)."]}}